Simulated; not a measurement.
{"formula": "CsCl3", "space_group": "Pnma", "property": "electric field gradients and quadrupole couplings", "method": {"name": "r²SCAN+rVV10", "program": "dft", "known_error": "In our tests on 74 crystals, 83 quadrupole couplings of various elements lay typically 10% from the measured ones, and within 25% four times in five, though small ones can be far off."}, "notes": ["The gradients are for atoms at rest. Vzz is the tensor's principal value of largest size. A coupling is the size of eQVzz/h, for the isotope's tabulated quadrupole moment Q (Stone, IAEA, INDC(NDS)-0833, 2021). A site's number counts its element's sites in the structure's order.", "The remaining notes are on the crystal's structure and ground state.", "DFT overbinds the Cl₃⁻ ion. In our test of the free ion, Cl⁻ and Cl₂ bind by 1.07 eV in CCSD(T), but by 1.50 in r²SCAN and 1.29 in HSE06. So a crystal that holds it can seem more stable than it is, by about that difference for each ion. In our tests on three salts of Br₃⁻ and I₃⁻, which are measured from the solid halogens, r²SCAN and HSE06 differed by under 0.1 eV, against 0.6 to 0.7 for those of F₃⁻.", "The gap of a halide in r²SCAN+rVV10 is typically 25 to 35% too narrow, by our tests."], "values": {"sites": {"Cs": {"Vzz_1e21_V_per_m2": 3.39, "asymmetry": 0.49, "isotope": "133Cs", "quadrupole_coupling_size_MHz": 0.281, "highest_NQR_line_MHz": 0.059}, "Cl1": {"Vzz_1e21_V_per_m2": 55.9, "asymmetry": 0.0, "Vzz_axis": "towards a neighbouring Cl", "isotope": "35Cl", "quadrupole_coupling_size_MHz": 110, "highest_NQR_line_MHz": 55.2}, "Cl2": {"Vzz_1e21_V_per_m2": 19.6, "asymmetry": 0.0, "Vzz_axis": "towards a neighbouring Cl", "isotope": "35Cl", "quadrupole_coupling_size_MHz": 38.7, "highest_NQR_line_MHz": 19.3}, "Cl3": {"Vzz_1e21_V_per_m2": 35.1, "asymmetry": 0.01, "Vzz_axis": "towards a neighbouring Cl", "isotope": "35Cl", "quadrupole_coupling_size_MHz": 69.3, "highest_NQR_line_MHz": 34.6}}}, "structure": {"cell": {"a": 8.947, "b": 6.252, "c": 9.337}, "sites": [["Cs", "4c", 0.1939, 0.25, 0.0502], ["Cl", "4c", 0.1122, 0.25, 0.5742], ["Cl", "4c", 0.3092, 0.25, 0.3949], ["Cl", "4c", 0.4417, 0.25, 0.7557]], "relaxed_in": "r²SCAN+rVV10", "starting_structure": "a calculated one, made by putting other elements into a structure from the Materials Project or the Crystallography Open Database and relaxing it with the learned potential PET-OMat"}, "ground_state": {"method": "r²SCAN+rVV10", "program": "dft", "energy_above_hull_meV_per_atom": 0, "magnetic_order": "none"}, "notes_on_the_results": {"notes": ["By Löwdin's projections, Cl1's p orbital along the axis of Vzz holds 1.08 electrons, and the two across it 1.94 each on average; Cl2's p orbital along the axis of Vzz holds 1.56 electrons, and the two across it 1.88 each on average; Cl3's p orbital along the axis of Vzz holds 1.32 electrons, and the two across it 1.92 each on average. These counts move charge from anions to cations, so they compare only between sites with like neighbours, and to about 0.03 electron. In our tests such counts followed large changes of a gradient, but not always those of about 10%."]}, "run_times": {"this_property": ["r²SCAN+rVV10 single point with electric field gradients (16 atoms, 72 k-points): 9 s on 16 vCPUs (Intel Xeon).", "r²SCAN+rVV10 single point (16 atoms, 72 k-points): 14 s on 16 vCPUs (AMD EPYC).", "Together these used 6.1 vCPU-minutes."]}}